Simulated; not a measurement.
{"film": "amorphous In–Ga–Zn oxide (In:Ga:Zn = 5:1:3)", "defect": "an oxygen vacancy", "method": "Plane-wave PAW DFT in VASP 6.6.1, with the potentials In_d, Ga_d_GW, Zn, O and H, at 450 eV, in a periodic amorphous cell of about 72 metal atoms, made self-consistent at the one k-point (¼, ¼, ¼). Each run begins with a rough one in PBEsol, which in a charged cell gives a BRMIX warning, as it starts from neutral atoms. Every run is a single point at a structure that r²SCAN relaxed in our DFT code, in a cell that a learned potential had quenched. A defect's structure is a minimum from a search about one site. It needn't be the lowest there, nor its charge the stable one. The cell has one defect for about 100 O, and a uniform background cancels any charge. Its O are matched to the perfect film's by the least movement, which also names any vacant site, and a distance from the defect is from the nearest of that site and its H. r²SCAN and LAK are meta-GGAs, and HSE06 is a screened hybrid. A quadrupole coupling, as NMR sees it, is C_Q = eQV_zz/h, where V_zz is the largest principal value in size of the electric field gradient at the nucleus, with the atoms at rest and no spin. η is that tensor's asymmetry, from 0 to 1, and near 1 the sign of C_Q means little. Q is 2.85783 for ²H, −25.58 for ¹⁷O, 772 for ¹¹⁵In, 107 for ⁷¹Ga and 122 for ⁶⁷Zn, in mb (Pyykkö, Mol. Phys. 116, 1328, 2018), the last good to 8%. The cores are frozen, so their polarisation is left out. The atoms described are any H, any hydroxyl's O, the nearest metal to any H on metal and, where electrons are trapped, the nearby metal or pair of metals whose spheres gain most s electrons in r²SCAN. Beside an H, those must also match the metals that hold the electrons in our DFT code. If that leaves no O or no metal, the most changed one is added, which is that within 4 Å whose 1s level the defect moves most, up or down. In, Ga and Zn count as bonded to O within 2.65, 2.35 and 2.5 Å, and to H within 2.45, 2.2 and 2.25, and H to O within 1.3.", "film's_making": "The film is modelled by 6 cubic, periodic and stoichiometric cells of 168 atoms, with no surface and no hydrogen of their own. A learned potential cooled each from a melt, at 10 K/ps from 1,900 to 700 K, at no pressure. 2 more of this film's cells were dropped for beginning to crystallise. r²SCAN relaxed the cells to zero pressure, though a cube keeps a shear stress of about 1 GPa, and aged them: it put a vacancy (neutral, and +2) or a proton at each O, or a hydride beside each metal atom, relaxed, undid that and relaxed again, and kept any form that was over 0.04 eV lower with no O–O or metal–metal bond. A wider search can still find lower ones. A sputtered or ALD film isn't made so, and its structure may differ.", "known_errors": "Against PySCF's r²SCAN with all electrons in 11 small molecules, the gradients at In, Ga and Zn were on average 10 to 12% too small with the usual potentials, and 2 to 4% with semicore ones, which free the next s and p shells. With either they were about 4% too small at O, and 3% too large at H. In four cells of amorphous InGaZnO₄, semicore potentials raised In's by 10%, Ga's by 9% and Zn's by 4%. No value here is corrected for that. In five defects' cells with the usual potentials, a cutoff of 600 eV or four k-points moved an element's in r²SCAN by under 1% on average. No larger cell was tried, and no second code has repeated a film.", "lab_check": "Against seven measured couplings of Zn, Ga and O in crystalline oxides and hydroxides, r²SCAN's median miss was 20%, which misses our bar of 15%, LAK's 20% and HSE06's 18%. r²SCAN's were 20 to 26% too small at three Ga, 43% at the one Zn, and up to 17% too large at three O. With semicore potentials, which we tried afterwards, its median miss was 18%. We found none at In or H, or in a film.", "series": "Quadrupole couplings: oxygen vacancies in amorphous In–Ga–Zn oxide (In:Ga:Zn = 5:1:3)", "cell": {"name": "cell 2, site 94", "atoms_with_no_defect": "In40 Ga8 Zn24 O96", "side_Å": 12.97, "film's_density_g/cm³": 6.31}, "charge": "+2", "metals_about_the_vacant_site_in_the_perfect_film": "In3", "atoms_within_4_Å_of_the_defect_or_described_below,_by_their_numbers_in_this_cell,_xyz_in_Å": "the vacant site: 0.00 0.00 0.00; In 4: 0.93 -2.07 0.06; O 165: -1.96 1.11 -0.84; O 96: -1.36 -2.12 -0.32; In 6: -0.10 1.43 -2.12; In 33: -2.54 -0.52 0.43; O 87: 0.61 -1.70 2.09; Zn 62: -0.78 -0.49 2.75; In 9: -1.35 2.52 0.71; O 77: -2.06 0.96 1.90; O 164: 0.31 2.93 -0.61; O 160: -0.70 -0.43 -2.92; O 113: 3.20 0.94 -0.54; O 102: 0.81 -2.63 -1.99; O 136: 3.07 -1.83 0.47; O 155: -2.29 -1.68 2.33; Zn 53: -1.84 -2.15 -2.46; O 140: 1.80 1.66 -2.97; O 90: 0.16 0.65 3.93", "about_this_form": ["The perfect film here is a lower form of the cell, to which the search for this defect led."], "nuclei": [{"nucleus": "¹⁷O of atom 96", "is": "the most changed O within 4 Å", "neighbours_(and_how_many_O_each_metal_has)": "Zn at 2.11 Å (4 O), In at 2.12 Å (5 O), Zn at 2.20 Å (5 O), In at 2.32 Å (5 O)", "from_the_defect_Å": 2.54, "in_the_perfect_film": "Zn at 2.01 Å (4 O), In at 2.17 Å (6 O), Zn at 2.34 Å (5 O), In at 2.43 Å (6 O), In at 2.48 Å (6 O)", "moved_from_there_Å": 0.36, "in_the_perfect_film_in_r²SCAN": {"C_Q_MHz": 2.85, "η": 0.97}, "C_Q_MHz": {"r²SCAN": -1.75, "LAK": -1.64, "HSE06": -1.94}, "η": {"r²SCAN": 0.15, "LAK": 0.22, "HSE06": 0.14}}, {"nucleus": "¹¹⁵In of atom 4", "is": "the most changed metal within 4 Å", "neighbours": "O at 2.06, 2.09, 2.12, 2.19 and 2.32 Å; nearest metal In at 3.06 Å", "from_the_defect_Å": 2.27, "in_the_perfect_film": "O at 2.06, 2.12, 2.22, 2.24, 2.28 and 2.48 Å; nearest metal In at 3.06 Å", "moved_from_there_Å": 0.22, "in_the_perfect_film_in_r²SCAN": {"C_Q_MHz": -297, "η": 0.47}, "C_Q_MHz": {"r²SCAN": -216, "LAK": -213, "HSE06": -233}, "η": {"r²SCAN": 0.43, "LAK": 0.4, "HSE06": 0.46}}], "other_atoms_within_4_Å": {"columns": "the atom (and its neighbours), its distance from the defect in Å, C_Q in MHz in the perfect film in r²SCAN, the same here in r²SCAN, LAK and HSE06, and η here in r²SCAN", "rows": ["O 165 (In3Zn) 2.40 2.14 1.99 1.90 2.03 0.19", "In 6 (5 O, was 6 O) 2.56 96 227 222 241 0.39", "In 33 (5 O, was 6 O) 2.63 149 80 78 82 0.51", "O 87 (In2Zn, was In3Zn) 2.76 2.89 4.10 3.80 4.31 0.38", "Zn 62 (4 O) 2.90 40.5 41.6 42.4 42.0 0.41", "In 9 (5 O) 2.94 260 261 257 275 0.32", "O 77 (In2Zn2) 2.97 2.23 -1.72 -1.76 1.72 0.97", "O 164 (In3) 3.00 3.88 3.56 3.31 3.76 0.70", "O 160 (In2Zn2) 3.04 2.69 3.34 3.13 3.53 0.35", "O 113 (In3) 3.38 5.02 3.88 3.45 4.20 0.40", "O 102 (In3Zn) 3.40 1.46 -2.46 -2.32 -2.50 0.30", "O 136 (In4) 3.60 3.61 3.57 3.40 3.74 0.68", "O 155 (InZn3) 3.67 3.60 3.04 2.85 3.17 0.47", "Zn 53 (5 O) 3.75 12.8 15.5 16.0 15.8 0.28", "O 140 (In3) 3.85 6.81 6.45 5.93 6.78 0.19", "O 90 (In2Zn2) 3.99 2.49 2.74 2.60 2.85 0.51"]}, "run_times": ["r²SCAN ground state, with core levels and field gradients, in VASP, 2 runs (167 to 168 atoms): 629 to 741 s each on 16 vCPUs (AMD EPYC, Intel Xeon).", "LAK ground state, with core levels and field gradients, in VASP (167 atoms): 572 s on 16 vCPUs (AMD EPYC).", "HSE06 ground state, with core levels and field gradients, in VASP (167 atoms): 3,310 s on 16 vCPUs (AMD EPYC)."]}